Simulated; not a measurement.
{"formula": "Ni9RuGa2", "space_group": "P4/mmm", "property": "Bader charges", "method": {"name": "r²SCAN, with Bader's analysis of the density", "program": "our DFT code", "known_error": "In our tests on over 100 crystals, our DFT code's and VASP's mean charges of an element differed by 0.01 e in the median, and by about 0.3 e at most, in perchlorates, where our DFT code's match a calculation with all the electrons."}, "notes": ["Sites are numbered by element in the order of the structure's list, and are given only where an element's atoms differ by 0.05 e or more.", "A Bader charge is not an oxidation state: in a salt it's usually smaller, and in an alloy it also counts how the atoms share the space.", "Our own script averages the atoms' charges, and gives any maximum of the density on a bond between two like atoms of a non-metal or metalloid to those atoms.", "Electrons between the atoms, as in an electride, count as an atom's unless the density has a maximum there.", "The remaining notes are on the crystal's structure and ground state.", "r²SCAN can give a metal moments that are too large, or that the real one lacks, and can choose the wrong order."], "caution": "The crystal's structure or ground state is in some doubt; see the notes after the results.", "values": {"mean_charges_e": {"Ni": -0.09, "Ru": -0.03, "Ga": 0.43}, "charges_of_unlike_sites_e": {"Ni1": 0.0, "Ni2": -0.16, "Ni3": -0.14, "Ni4": -0.06}, "mean_basin_volumes_Å3": {"Ni": 11.0, "Ru": 14.0, "Ga": 11.1}}, "structure": {"cell": {"a": 3.567, "c": 10.606}, "sites": [["Ni", "1a", 0, 0, 0], ["Ni", "2e", 0, 0.5, 0.5], ["Ni", "2g", 0, 0, 0.3342], ["Ni", "4i", 0, 0.5, 0.1683], ["Ru", "1c", 0.5, 0.5, 0], ["Ga", "2h", 0.5, 0.5, 0.3363]], "relaxed_in": "r²SCAN", "starting_structure": "a calculated one, made by putting other elements into a structure from the Materials Project or the Crystallography Open Database and relaxing it with the learned potential PET-OMat"}, "ground_state": {"method": "r²SCAN", "program": "our DFT code", "energy_above_hull_meV_per_atom": 31, "magnetic_order": "ferromagnetic"}, "notes_on_the_results": {"notes": ["The remaining notes are on the crystal's structure and ground state.", "The ground state leaves out spin–orbit coupling, which is strong on Ru, and can change or remove the moments, and with them the order and any gap."]}, "run_times": {"this_property": ["Our DFT code, r²SCAN single point with Bader charges (12 atoms, 784 k-points, spin-polarised): 45 s on 16 vCPUs (AMD EPYC)."]}}